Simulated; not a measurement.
{"formula": "RbTaB2O6", "space_group": "Pmn2_1", "property": "band gap", "method": {"name": "HSE06, without phonons or spin–orbit coupling, but for the values that name the coupling", "program": "dft"}, "notes": ["The change that spin–orbit coupling makes to the gap is from HSE06 made self-consistent with it.", "Coordinates of k are in the reciprocal axes of the conventional cell."], "structure": {"cell": {"a": 7.492, "b": 3.905, "c": 9.556}, "sites": [["Rb", "2a", 0, 0.0475, 0], ["Ta", "2a", 0, 0.3527, 0.3947], ["B", "4b", 0.1652, 0.5158, 0.682], ["O", "2a", 0, 0.545, 0.7492], ["O", "2a", 0, 0.8788, 0.3956], ["O", "4b", 0.1813, 0.3945, 0.55], ["O", "4b", 0.1906, 0.3779, 0.2553]], "relaxed_in": "r²SCAN", "starting_structure": "a calculated one from the Materials Project"}, "values": {"band_gap_eV": 5.16, "gap_type": "indirect", "valence_top_at": "zone-boundary point k = (0, 0.5, 0)", "conduction_bottom_at": "Γ", "least_direct_gap_eV": 5.46, "least_direct_gap_at": "Γ", "band_gap_with_spin_orbit_eV": 5.12, "least_direct_gap_with_spin_orbit_eV": 5.4}, "ground_state": {"method": "r²SCAN", "program": "dft", "energy_above_hull_meV_per_atom": 0, "band_gap_eV": 4.13, "band_gap_with_spin_orbit_eV": 4.08, "magnetic_order": "none"}, "notes_on_the_results": {"on_the_method": {"known_error": "In our tests on 35 oxides of early transition metals to which it gave over 4 eV, HSE06's gap was always wider than the measured one, mostly an edge of absorption, by 1.0 eV on average."}}, "run_times": {"this_property": ["HSE06 single point with band energies, 2 runs (20 atoms): 15 s (20 k-points, bands at 1 k-point) and 21 s (30 k-points, bands at 7 k-points) on 16 vCPUs (AMD EPYC).", "HSE06+SOC single point with band energies (20 atoms, 20 k-points, bands at 1 k-point): 66 s on 16 vCPUs (AMD EPYC).", "Together these used 27 vCPU-minutes."]}}